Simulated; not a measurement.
{"formula": "Mg6Rh5Zn", "space_group": "Immm", "property": "plasma frequency and Fermi velocity", "method": {"name": "r²SCAN", "program": "The DFT code and BoltzTraP2 26.3.1", "known_error": "In our tests on 28 metals, its plasma frequencies missed the measured ones by 13% in the median and were mostly too high, most of all in the magnets Fe and FeSn, at 1.7 and 2.6 times the measured."}, "notes": ["BoltzTraP2 interpolated the bands from 3775 irreducible k-points. The sums over the Fermi surface are at 300 K, without spin–orbit coupling. The plasma frequency is Drude's, unscreened. All electrons are taken to have one mean free path λ, which isn't calculated. Correlations that make electrons heavier are left out."], "structure": {"cell": {"a": 4.357, "b": 6.326, "c": 13.029}, "sites": [["Mg", "4g", 0, 0.2324, 0], ["Mg", "8l", 0, 0.2587, 0.328], ["Rh", "2b", 0, 0.5, 0.5], ["Rh", "4i", 0, 0, 0.1676], ["Rh", "4j", 0.5, 0, 0.3452], ["Zn", "2c", 0.5, 0.5, 0]], "relaxed_in": "r²SCAN", "starting_structure": "a calculated one from the Alexandria database"}, "values": {"plasma_frequency_eV": 4.73, "rms_fermi_velocity_1e5_m_per_s": 6.18, "resistivity_times_mean_free_path_1e-16_ohm_m2": 14.7, "lowest_plasma_frequency_eV": 4.43, "highest_plasma_frequency_eV": 4.91, "resistivity_times_mean_free_path_along_best_axis_1e-16_ohm_m2": 14.2, "resistivity_times_mean_free_path_along_worst_axis_1e-16_ohm_m2": 15.5}, "ground_state": {"method": "r²SCAN", "program": "dft", "energy_above_hull_meV_per_atom": 0, "magnetic_order": "none"}, "notes_on_the_results": {"notes": ["The plasma frequency is 4.91 eV along a, 4.83 along b and 4.43 along c, with a root mean square of 4.73. On their own k-mesh, these sums have 0.33 states per eV and atom at the Fermi level.", "The resistivity times λ is 14.2 × 10⁻¹⁶ Ω m² along b, 14.3 along a and 15.5 along c, with a harmonic mean of 14.7."]}, "run_times": {"this_property": ["r²SCAN single point with band energies, 12 runs (12 atoms, 243 k-points): from 9 s (bands at 77 k-points) to 33 s (bands at 1,258 k-points) on 16 vCPUs, summing to 4.3 min.", "BoltzTraP2, band interpolation and Boltzmann transport, 4 runs (12 atoms): from 7 s (5 bands, 77 irreducible k-points) to 23 s (6 bands, 1,331 irreducible k-points) on 4 vCPUs (AMD EPYC), summing to 50 s.", "BoltzTraP2, band interpolation and Boltzmann transport (12 atoms, 6 bands, 3,775 irreducible k-points): 55 s on 32 vCPUs (AMD EPYC).", "Together these used 1.7 vCPU-hours."]}}